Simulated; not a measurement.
{"formula": "Pb3Ga3Ge2SbO14", "space_group": "P321", "property": "barrier to an ion's migration", "of": {"ion": "Pb", "charge": 2, "mechanism": "vacancy", "path": "the easiest"}, "method": {"name": "HSE06 in a supercell, on paths from nudged elastic bands in the learned potential PET-MAD", "program": "The DFT code, with UPET 0.3.1 and ASE 3.30 for the paths", "known_error": "In our tests on 21 barriers of charged defects in insulators, nearly all of them vacancies, HSE06 missed the measured one by 0.16 eV on average and was too low in 17, where r²SCAN missed by 0.13 eV."}, "notes": ["The barrier is the least energy, above the lowest form of one isolated vacancy, at which the hops that were found join into an endless path. The energy to make the vacancy, its binding to other defects, and zero-point motion are left out.", "The potential's own figures and the size corrections come from structures that the learned potential PET-MAD relaxed and DFT didn't. The potential was trained on r²SCAN, and has no notion of charge.", "Each energy has its own size correction, for the strain between the defect and its periodic copies, which the potential finds in a cell of 276 atoms. By a sum over point charges, the charge's interaction with its copies makes the barrier too high by about 1.1 eV divided by the static permittivity, which wasn't calculated.", "HSE06 samples the supercell's whole zone with one special k-point.", "The search follows a limited number of forms and hops, and can miss a lower path.", "Fixed settings of the search for hops, unless a run says otherwise: BFGS relaxes the defect's forms to 0.015 eV/Å or for 150 steps, whichever comes first. Each hop is first relaxed halfway along, in up to 5 of the roomiest ways past the atoms in between. Only hops that may bear on a barrier, and a few more, get a band, by one of those ways. Another way gets one only if its middle lies below that band's top, so a lower way can be missed. A band starts with 5 to 9 images between its ends, and has springs of 1 eV/Å² and the improved tangent. FIRE moves it to 0.3 eV/Å or for 25 steps, and then, with its top image climbing and looser limits for the others, to 0.04 eV/Å or for 80 steps. A band that passes a resting place is split there. A top image that hasn't settled is then moved on its own, by BFGS. A hop is given up if its ends relax to other places, if over 0.12 eV/Å is left on its top image, or if an atom jumps over 2.2 Å between images. In a larger cell BFGS relaxes each form and saddle to 0.01 eV/Å or for 110 steps, with a saddle kept from moving along its unstable mode, or along its band if none is found. It counts as lost there if its fastest atom's distance to one of its 4 nearest neighbours changes by over 0.3 Å. Any band still running 120 minutes into the search is stopped, and so is any relaxation at 180 minutes.", "Fixed settings of the denser bands in PET-MAD: up to 12 hops that still have no saddle, and may decide the easiest path or the barrier that was asked for, get such bands from two starts, and keep the lower. Those have 7 to 35 images between their ends, whatever number the run has set, and springs of 5 eV/Å². FIRE moves them whole for up to 250 steps, and only then do their top images climb, by BFGS. They are given up 220 minutes into the search, and in this potential the search's other two limits on time are 180 minutes longer than usual.", "Fixed settings of DFT's correction of a hop: it takes up to 10 quasi-Newton steps, which start from the potential's force constants and move no atom over 0.2 Å. They end once the next is predicted to change the energy by under 0.02 eV, or 0.06 after the last that is allowed, and that change is added. A saddle whose first forces reach 0.15 eV/Å (rms) is also tested by a step off it, if any step is left. HSE06 takes its own such steps after the semilocal functional's, from that one's geometry and force constants wherever it has settled the cell.", "The values leave out spin–orbit coupling.", "The remaining notes are on the crystal's structure and ground state.", "The gap in r²SCAN is typically 20 to 30% too narrow, by our tests.", "With spin–orbit coupling a gap in r²SCAN is usually too narrow, so it needn't be nearer the real one than the gap without."], "values": {"barrier_eV": 1.73, "path_crosses_the_crystal": "in the ab plane", "hops_calculated_in_DFT": [{"between": "two Pb sites", "length_Å": 4.39, "direction": "in the ab plane", "saddle_above_the_lowest_form_eV": 1.73}], "neighbours_of_the_moving_ion": {"at_the_limiting_saddle": "3 O at 2.24 to 2.40 Å, 3 more O at 2.94 to 3.05 Å and 2 Ge at 3.14 to 3.30 Å", "nearest_other_atom_there": "O at 3.15 Å", "nearest_O_there_had_they_not_moved": "1.71 to 2.20 Å", "nearest_O_when_it_is_on_its_lattice_site": "8 at 2.51 to 2.90 Å"}, "size_correction_in_the_barrier_eV": -0.12, "by_the_learned_potential_alone": {"barrier_eV": 1.75, "energies_along_the_limiting_hop_without_size_correction_eV": [0.0, 0.22, 0.79, 1.32, 1.87, 1.45, 0.73, 0.19, 0.0], "limiting_hop_bows_by_Å": 0.5}}, "structure": {"cell": {"a": 8.465, "c": 5.126}, "sites": [["Pb", "3e", 0.4207, 0, 0], ["Ga", "3f", 0.7523, 0, 0.5], ["Ge", "2d", "1/3", "2/3", 0.4758], ["Sb", "1a", 0, 0, 0], ["O", "2d", "1/3", "2/3", 0.8114], ["O", "6g", 0.0903, 0.2164, 0.7692], ["O", "6g", 0.1655, 0.7041, 0.3308]], "relaxed_in": "r²SCAN", "starting_structure": "a calculated one from the Materials Cloud three-dimensional crystals database, as copied in the data set Massive Atomic Diversity"}, "ground_state": {"method": "r²SCAN", "program": "dft", "energy_above_hull_meV_per_atom": 0, "magnetic_order": "none"}, "notes_on_the_results": {"notes": ["The supercell has 69 atoms and repeats every 9.9 Å, with the crystal's lattice held. The vacancy is made by removing Pb²⁺, against a uniform background charge, so no polaron goes with it. The lattice is r²SCAN's, and HSE06's own could give another barrier. The potential has no notion of charge, so its own energies may be those of another charge.", "For comparison, r²SCAN by the DFT code puts the limiting saddle 1.78 eV above the same form of the vacancy, with the same correction for the cell's size, where HSE06 has 1.73.", "On the vacancy as r²SCAN had relaxed it, HSE06 found forces of 0.14 eV/Å (rms), and took 1 step, which moved atoms by up to 0.07 Å. On the saddle as r²SCAN had relaxed it, HSE06 found forces of 0.14 eV/Å (rms), and took 1 step, which moved atoms by up to 0.06 Å.", "Of 5 candidate hops, the potential has a finished band for 3. The search dropped 1 of the 5 beforehand, for lying over about 5 eV halfway or for sliding to another resting place. With no correction for the cell's size, it has the limiting hop's top at 1.87 eV. The lowest hops that this calculation left to the potential are one of 5.13 Å along c, with its top at 2.63 eV; one of 6.17 Å along ⟨1 −1 0⟩, at 3.10 eV. Those with no finished band include one of 6.75 Å, whose roughly relaxed middle lies at 4.56 eV.", "HSE06's barrier was sought only for the easiest path. In the semilocal functional, the easiest path takes 1.78 eV, and joining hops into one network in all three directions takes 2.56 eV, by a calculation that rests partly on structures which only the potential relaxed.", "In the supercell the potential has 1.87 eV for the saddle that limits its own easiest path, and on the same structures, with no atom moved, a second potential, PET-OMat, has 1.71 eV."]}, "run_times": {"this_property": ["HSE06 single point, 5 runs: from 9 s (23 atoms, 9 k-points) to 62 s (68 atoms, 1 k-point, charged cell) on 16 vCPUs, summing to 3.1 min.", "r²SCAN single point, 8 runs: from 6 s (23 atoms, 9 k-points) to 33 s (68 atoms, 1 k-point, charged cell) on 4 vCPUs, summing to 3.0 min.", "The learned potential PET-MAD, relaxations and nudged elastic bands for a vacancy's hops, then single points of the smaller cell in PET-OMat (68 atoms, at least 3 paths, minima and saddles relaxed again with 275 atoms): 9.5 min on 16 vCPUs (AMD EPYC).", "The learned potential PET-MAD, finite-difference Hessian to precondition DFT's steps, 2 runs (68 atoms): 47 to 56 s each on 4 vCPUs (AMD EPYC).", "Together these used 3.7 vCPU-hours."]}}